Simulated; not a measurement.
{"formula": "Ac6TcO12", "space_group": "R-3", "property": "refractive index and optical absorption", "method": {"name": "r²SCAN by independent particles, moved to HSE06's gap, without excitons, local fields, phonons or spin–orbit coupling", "program": "dft", "known_error": "We have no test on magnets, and in our tests on 54 other crystals with direct gaps over 1.2 eV, it missed the refractive index measured below the gap by 3% on average."}, "notes": ["Spin–orbit coupling, which is left out, may change the gap and this spectrum.", "The onsets share the error of HSE06's gap. In our one test on a magnet of a 4d or 5d metal HSE06's gap was about 2 eV wider than the measured one, and in 44 magnetic insulators of 3d metals it missed by 0.7 eV on average.", "The remaining notes are on the crystal's structure and ground state.", "r²SCAN can choose the wrong magnetic order, or give one to a crystal that really has none."], "caution": "Some of these results are doubtful; see the notes after them.", "values": {"refractive_index_at_long_wavelengths": 2.14, "electronic_permittivity": 4.57, "refractive_index_at_589_nm": 2.19, "refractive_index_at_589_nm_by_polarisation": {"across c": 2.21, "along c": 2.14}, "birefringence_at_long_wavelengths": 0.071, "birefringence_at_589_nm": 0.065, "abbe_number": null, "onset_of_direct_absorption_at_1_per_μm_eV": 1.63, "onset_above_band_gap_eV": 0.09, "onset_of_direct_absorption_at_10_per_μm_eV": 3.34, "direct_absorption_at_589_nm_per_μm": 0, "efficiency_of_an_ideal_solar_cell_0.5_μm_thick_by_direct_absorption_percent": 10.5}, "structure": {"cell": {"a": 10.623, "c": 10.237}, "sites": [["Ac", "18f", 0.0502, 0.2562, 0.6512], ["Tc", "3a", 0, 0, 0], ["O", "18f", 0.0396, 0.1711, 0.8974], ["O", "18f", 0.0409, 0.2291, 0.4064]], "relaxed_in": "r²SCAN", "starting_structure": "a calculated one from the Alexandria database"}, "ground_state": {"method": "r²SCAN", "program": "dft", "energy_above_hull_meV_per_atom": 28, "magnetic_order": "ferromagnetic", "kind_of_order_is_decided_in_this_method": false}, "notes_on_the_results": {"notes": ["Every transition is moved up by 1.26 eV, which makes the least direct gap 1.62 eV, as in HSE06. The band gap in HSE06 is 1.55 eV, and without phonons nothing is absorbed between the two.", "The transition across r²SCAN's least direct gap, at Γ, is forbidden or nearly so: its Kane energy 2|p|²/m is under 0.01 eV. The first transition at that point whose mean Kane energy is 1 eV or more lies 2.35 eV higher.", "The polarisations' onsets lie close together: their spread, from where one reaches 1 per μm to where all do, is 0.02 eV.", "Up to 9 eV, the mean ε₂, smoothed by 0.1 eV, has peaks of 0.80 at 1.7 eV, 3.7 at 4.0 eV and 1.1 at 5.4 eV.", "The mean index rises by 0.2549 from 656 to 486 nm, for an Abbe number of 4.7, which doesn't count, since the crystal absorbs at or near those wavelengths.", "Sunlight (AM1.5G) offers 27.4 mA/cm² above the band gap of 1.55 eV, of which a film 500 nm thick on a mirror, with no reflection at its front, absorbs 9.4 by direct transitions. With only the radiative loss of a perfect absorber with that gap, a film's efficiency would be 10.5%. That is as uncertain as the absorption near the edge.", "The shift exceeds the gap that it corrects, so the strength of the absorption near the edge is uncertain. Where that absorption is strong, the index is uncertain too, even at long wavelengths. In a magnet one shift for all transitions is crude, and those within an ion's own shell, which colour many such crystals, are missing.", "HSE06 can hold up moments and open a false gap in a compound of a 4d or 5d metal that is really a metal, as many ruthenates and molybdates are.", "The remaining notes are on the crystal's structure and ground state.", "The magnetic order is undecided, since the lowest states are too close to rank with confidence. The spins lie 7.0 Å or more apart and hardly couple, so they would be paramagnetic at all but the lowest temperatures.", "The gap depends on the order: in r²SCAN and on the same k-points, another state, with opposed spins and no net moment, has a gap that is 0.07 eV wider.", "Without a U, the gap in r²SCAN of a compound with moments on an open d shell can be several times too narrow."]}, "run_times": {"this_property": ["HSE06 single point with band energies (19 atoms, 3×3×3 k-mesh, bands at 3 k-points, spin-polarised): 80 s on 32 vCPUs (Intel Xeon).", "r²SCAN single point with independent-particle optics, 2 runs (19 atoms, 128 k-points, spin-polarised): 73 s (1 k-point for the optics, 100 empty bands) and 23 min (144 empty bands, k·p interpolation between the k-points) on 16 vCPUs.", "Together these used 7.2 vCPU-hours."]}}